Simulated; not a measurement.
{"formula": "FeSc2SnO6", "space_group": "P1", "property": "phonon spectrum", "method": {"name": "harmonic phonons by finite displacements in r²SCAN+U", "program": "The DFT code for the forces and phonopy 4.13 for the interpolation, with our own scripts for the force constants and sums", "known_error": "In our tests of r²SCAN on magnetic insulators, mostly with a U, the highest optical frequency at Γ, without any longitudinal shift, was typically 1% from the measured one and at worst 35% (17 crystals), and the entropy, which lacks the spins' part, up to 22% too low (4)."}, "notes": ["The force constants are from frozen waves at 8 distinct wavevectors, on a superlattice that is at least 10 Å across.", "The LO–TO splitting is from Born charges and ε∞ found by perturbation theory with PBEsol+U, on the crystal as relaxed in PBEsol+U, with a U of 3.5 eV on Fe, so the longitudinal modes and the highest frequency are less sure than the rest.", "The optical frequencies at Γ are without the shift of the longitudinal modes.", "The sums over the modes are given whether or not the crystal survives to each temperature, and leave out anharmonicity, thermal expansion and the spins' part.", "An instability between the calculated wavevectors could be missed, as could a weak one to a uniform strain.", "The Debye temperature is that of a Debye spectrum with the same mean frequency, and can lie far from the usual one, which rests on the sound waves.", "The dispersion's lines are in the reciprocal axes of the conventional cell, and run from Γ up to the wave that doubles the primitive cell. A point with * is interpolated, which is least sure for the lowest branches, and can make a real mode imaginary. At ζ = 0 the longitudinal modes have their shift for that direction.", "Wavevectors q are in the reciprocal axes of the conventional cell.", "The values leave out spin–orbit coupling.", "The remaining notes are on the crystal's structure and ground state.", "In our tests on oxides, the gap in r²SCAN with a U missed measured ones by 0.5 eV on average, and was about as often too wide as too narrow.", "r²SCAN+U can choose the wrong magnetic order, or give one to a crystal that really has none."], "caution": "The crystal's structure or ground state is in some doubt; see the notes after the results.", "values": {"has_imaginary_modes": false, "highest_frequency_cm-1": 688, "optical_frequencies_at_gamma_cm-1": [155, 199, 207, 214, 238, 241, 266, 277, 284, 298, 305, 324, 338, 347, 383, 405, 408, 422, 430, 445, 489, 497, 508, 577, 581, 593, 646], "highest_longitudinal_frequency_at_gamma_cm-1": 687, "frequencies_at_zone_boundary_cm-1": {"q = (0, 0, 1/2)": [97, 109, 143, 146, 152, 157, 217, 260, 263, 275, 281, 283, 309, 315, 328, 339, 353, 390, 403, 413, 421, 436, 504, 512, 518, 558, 569, 581, 641, 681], "q = (0, 1/2, 0)": [105, 124, 144, 152, 161, 173, 194, 213, 225, 249, 274, 280, 310, 317, 341, 354, 366, 388, 401, 427, 437, 450, 467, 504, 523, 537, 579, 608, 625, 664], "q = (1/2, 0, 0)": [105, 111, 124, 140, 157, 162, 225, 245, 248, 269, 286, 295, 301, 304, 317, 346, 349, 387, 406, 417, 429, 435, 466, 482, 518, 547, 597, 613, 649, 668], "q = (0, 1/2, 1/2)": [107, 110, 124, 140, 157, 167, 232, 237, 250, 274, 281, 293, 298, 311, 317, 325, 377, 387, 411, 421, 426, 444, 478, 484, 507, 536, 602, 617, 640, 659], "q = (1/2, 1/2, 0)": [109, 111, 125, 140, 157, 167, 229, 245, 252, 268, 277, 293, 300, 305, 322, 331, 362, 391, 401, 417, 428, 435, 473, 481, 503, 549, 602, 612, 645, 670], "q = (1/2, 0, 1/2)": [109, 120, 145, 149, 155, 181, 198, 208, 226, 252, 277, 284, 302, 321, 344, 355, 367, 380, 403, 419, 439, 441, 474, 503, 530, 541, 581, 609, 626, 660], "q = (1/2, 1/2, 1/2)": [111, 128, 142, 145, 151, 180, 197, 211, 221, 244, 278, 288, 303, 313, 345, 353, 360, 394, 399, 426, 442, 463, 468, 488, 526, 539, 580, 612, 625, 666]}, "dispersion_cm-1": {"(ζ, 0, 0)": {"ζ = 0": [0, 0, 0, 155, 199, 208, 215, 238, 241, 269, 277, 284, 303, 311, 326, 347, 368, 383, 408, 413, 423, 439, 483, 492, 506, 570, 577, 593, 645, 683], "ζ = 1/4*": [65, 66, 128, 147, 176, 180, 211, 230, 246, 272, 278, 291, 303, 313, 332, 345, 360, 379, 413, 416, 422, 436, 469, 486, 517, 557, 587, 607, 644, 678], "ζ = 1/2": [105, 111, 124, 140, 157, 162, 225, 245, 248, 269, 286, 295, 301, 304, 317, 346, 349, 387, 406, 417, 429, 435, 466, 482, 518, 547, 597, 613, 649, 668]}, "(0, ζ, 0)": {"ζ = 0": [0, 0, 0, 156, 200, 207, 215, 239, 241, 267, 281, 286, 304, 309, 325, 347, 369, 384, 408, 416, 428, 441, 486, 492, 497, 568, 581, 592, 637, 673], "ζ = 1/4*": [69, 83, 131, 147, 165, 187, 204, 226, 246, 264, 271, 287, 300, 324, 328, 348, 371, 379, 404, 413, 435, 454, 475, 489, 511, 550, 580, 606, 635, 671], "ζ = 1/2": [105, 124, 144, 152, 161, 173, 194, 213, 225, 249, 274, 280, 310, 317, 341, 354, 366, 388, 401, 427, 437, 450, 467, 504, 523, 537, 579, 608, 625, 664]}, "(0, 0, ζ)": {"ζ = 0": [0, 0, 0, 157, 199, 207, 216, 239, 241, 267, 279, 295, 305, 322, 335, 346, 375, 384, 405, 409, 426, 431, 484, 493, 497, 577, 580, 586, 634, 672], "ζ = 1/4*": [63, 70, 116, 155, 170, 178, 207, 252, 254, 274, 286, 299, 305, 306, 332, 340, 362, 392, 400, 410, 425, 437, 494, 501, 506, 569, 576, 582, 639, 676], "ζ = 1/2": [97, 109, 143, 146, 152, 157, 217, 260, 263, 275, 281, 283, 309, 315, 328, 339, 353, 390, 403, 413, 421, 436, 504, 512, 518, 558, 569, 581, 641, 681]}}, "density_of_states": {"bin_width_cm-1": 40, "percent_of_modes": [0, 1, 5, 9, 6, 6, 9, 10, 8, 7, 9, 6, 6, 4, 4, 5, 4, 0]}, "mean_frequency_cm-1": 353, "mean_frequency_by_element_cm-1": {"Fe": 192, "Sc": 280, "Sn": 207, "O": 429}, "debye_temperature_of_the_mean_frequency_K": 677, "widest_gap_cm-1": 6, "branch_groups": [{"branches": 29, "range_cm-1": [0, 649], "kinetic_energy_percent": {"O": 59, "Sc": 20, "Fe": 10, "Sn": 10}}, {"branches": 1, "range_cm-1": [655, 688], "kinetic_energy_percent": {"O": 87}}], "zero_point_energy_meV_per_atom": 65.7, "vibrational_free_energy_meV_per_atom": {"50 K": 66, "100 K": 65, "200 K": 57, "298 K": 42, "600 K": -40, "1000 K": -205}, "vibrational_entropy_J_per_K_mol_atoms": {"50 K": 0.7, "100 K": 3.6, "200 K": 11.1, "298 K": 18.0, "600 K": 33.1, "1000 K": 45.3}, "isochoric_heat_capacity_J_per_K_mol_atoms": {"50 K": 2.0, "100 K": 6.9, "200 K": 15.1, "298 K": 19.3, "600 K": 23.3, "1000 K": 24.3}, "isochoric_specific_heat_at_298_K_J_per_g_K": 0.535, "mean_on_site_force_constant_N_per_m": {"Fe": 141, "Sc": 246, "Sn": 418, "O": 191}, "rms_displacement_along_one_axis_at_298_K_Å": {"Fe": 0.075, "Sc": 0.068, "Sn": 0.06, "O": 0.075}, "rms_displacement_along_one_axis_at_0_K_Å": {"Fe": 0.043, "Sc": 0.041, "Sn": 0.031, "O": 0.054}, "rms_displacement_by_axis_at_298_K_Å": {"Fe": {"a": 0.071, "b": 0.072, "c": 0.08}, "Sc": {"a": 0.065, "b": 0.066, "c": 0.07}, "Sn": {"a": 0.059, "b": 0.059, "c": 0.062}, "O": {"a": 0.073, "b": 0.073, "c": 0.078}}}, "structure": {"cell": {"a": 5.304, "b": 5.328, "c": 5.647, "alpha": 117.23, "beta": 90.97, "gamma": 119.58}, "sites": [["Fe", "1a", 0, 0, 0], ["Sc", "1a", 0.2157, 0.4295, 0.6376], ["Sc", "1a", 0.7182, 0.4359, 0.1409], ["Sn", "1a", 0.5092, 0.0151, 0.5178], ["O", "1a", 0.1214, 0.5377, 0.3304], ["O", "1a", 0.322, 0.2213, 0.817], ["O", "1a", 0.4091, 0.2099, 0.3197], ["O", "1a", 0.6083, 0.9163, 0.8233], ["O", "1a", 0.8006, 0.9155, 0.331], ["O", "1a", 0.9067, 0.5001, 0.8161]], "relaxed_in": "r²SCAN+U (U = 2.5 eV on Fe)", "starting_structure": "a calculated one from the Alexandria database"}, "ground_state": {"method": "r²SCAN+U", "program": "dft", "energy_above_hull_meV_per_atom": 44, "magnetic_order": "antiferromagnetic"}, "notes_on_the_results": {"notes": ["The zone's boundary is listed only where a wave doubles the cell. The softest mode there has 55% of its kinetic energy on Sn, 23% on Sc and 22% on O. Sn moves furthest.", "The forces are those of its calculated antiferromagnetic order at 0 K.", "The remaining notes are on the crystal's structure and ground state.", "The lowest calculated mixture of competing phases rests on the fitted energy of Fe, with which that metal's compounds are usually off by 0.1 eV for each of its atoms, and seldom by over 0.3. Alloys and other metal-rich compounds of Fe are left out in r²SCAN+U, and one of them might lower the mixture."]}, "run_times": {"this_property": ["r²SCAN+U single point, 280 runs (spin-polarised): from 31 s (20 atoms, 108 k-points) to 3.2 min (40 atoms, 54 k-points) on 16 vCPUs, summing to 6.9 h.", "PBEsol+U single point, 2 runs (20 atoms, 60 k-points, spin-polarised): 14 to 26 s each on 16 vCPUs (AMD EPYC).", "PBEsol+U single point, 2 runs (20 atoms, 24 k-points, spin-polarised, light settings): 13 to 15 s each on 4 vCPUs (AMD EPYC).", "PBEsol+U search for the lowest filling of the orbitals, 2 runs (20 atoms, 12 k-points, spin-polarised, light settings): 11 to 39 s each on 4 vCPUs (AMD EPYC).", "PBEsol+U relaxation, 2 runs (20 atoms, spin-polarised): 30 s (168 k-points, 2 steps) and 44 s (60 k-points, 8 steps) on 16 vCPUs (AMD EPYC).", "PBEsol+U single point with band energies, 2 runs (20 atoms, 168 k-points, spin-polarised): 19 s (bands at 22 k-points) and 35 s (bands at 169 k-points) on 16 vCPUs (AMD EPYC).", "PBEsol+U DFPT permittivity and Born charges with their ground state (20 atoms, 75 k-points, 144-point k-mesh for the field's response in a reduced basis, spin-polarised): 6.4 min on 16 vCPUs (Intel Xeon).", "phonopy, phonon spectrum and thermal properties from given force constants (10 atoms): 6 s on 4 vCPUs (AMD EPYC).", "phonopy, phonon density of states from given force constants (10 atoms): 3 s on 4 vCPUs (AMD EPYC).", "phonopy, phonon dispersion from given force constants (10 atoms): 2 s on 4 vCPUs (Intel Xeon).", "Together these used 112 vCPU-hours."]}}